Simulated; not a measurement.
{"formula": "Mg2ScNbO6", "space_group": "R3", "property": "refractive index and optical absorption", "method": {"name": "r²SCAN by independent particles, moved to HSE06's gap, without excitons, local fields, phonons or spin–orbit coupling", "program": "dft", "known_error": "In our tests on 54 crystals with direct gaps over 1.2 eV, it missed the refractive index measured below the gap by 3% on average, while Abbe numbers were about a quarter too high, and absorption near the edge was often only half the measured."}, "notes": ["The onsets share the error of HSE06's gap. In our tests on 35 oxides of early transition metals to which it gave over 4 eV, HSE06's gap was always wider than the measured one, mostly an edge of absorption, by 1.0 eV on average.", "Coordinates of k are in the reciprocal axes of the conventional cell.", "The remaining notes are on the crystal's structure and ground state.", "In a wide-gap oxide of Ti, V, Nb, Ta, Mo or W, the gap in r²SCAN is typically 0 to 15% below the measured edge of absorption, by our tests."], "caution": "Some of these results are doubtful; see the notes after them.", "values": {"refractive_index_at_long_wavelengths": 2.0, "electronic_permittivity": 3.99, "refractive_index_at_589_nm": 2.04, "refractive_index_at_589_nm_by_polarisation": {"across c": 2.06, "along c": 2.0}, "birefringence_at_long_wavelengths": 0.056, "birefringence_at_589_nm": 0.06, "abbe_number": 34, "onset_of_direct_absorption_at_1_per_μm_eV": 5.54, "onset_above_band_gap_eV": 0.14, "onset_of_direct_absorption_at_10_per_μm_eV": 5.6, "direct_absorption_at_589_nm_per_μm": 0, "efficiency_of_an_ideal_solar_cell_0.5_μm_thick_by_direct_absorption_percent": 0.0}, "structure": {"cell": {"a": 5.201, "c": 14.048}, "sites": [["Mg", "3a", 0, 0, 0], ["Mg", "3a", 0, 0, 0.4969], ["Sc", "3a", 0, 0, 0.7118], ["Nb", "3a", 0, 0, 0.2074], ["O", "9b", 0.0324, 0.3447, 0.2696], ["O", "9b", 0.0401, 0.6702, 0.7735]], "relaxed_in": "r²SCAN", "starting_structure": "a calculated one from the Alexandria database"}, "ground_state": {"method": "r²SCAN", "program": "dft", "energy_above_hull_meV_per_atom": 21, "magnetic_order": "none"}, "notes_on_the_results": {"notes": ["Every transition is moved up by 1.15 eV, which makes the least direct gap 5.54 eV, as in HSE06. The band gap in HSE06 is 5.40 eV, and without phonons nothing is absorbed between the two.", "The transition across r²SCAN's least direct gap, at a point near k = (0.41, 0.21, 0.18), is weak: its Kane energy 2|p|²/m is 0.16 eV, as a mean over polarisations (0.21 across c and 0.06 along c). No transition at that point up to 3.0 eV higher has a mean Kane energy of 1 eV. But absorption is strong just above that gap, so the transition across the least direct gap doesn't describe the edge.", "Up to 13 eV, the mean ε₂, smoothed, has peaks of 5.3 at 6.2 eV, 5.0 at 7.7 eV and 5.8 at 9.7 eV.", "Spin–orbit coupling, which is left out, narrows the band gap by 0.05 eV, and may move the onsets by as much."]}, "run_times": {"this_property": ["HSE06 single point with band energies (10 atoms, 4×4×4 k-mesh, bands at 5 k-points): 16 s on 16 vCPUs (AMD EPYC).", "r²SCAN single point with independent-particle optics, 2 runs (10 atoms, 162 k-points): 12 s (1 k-point for the optics, 27 empty bands) and 3.9 min (37 empty bands) on 4 vCPUs (AMD EPYC).", "Together these used 21 vCPU-minutes."]}}